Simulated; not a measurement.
{"material": "amorphous Si₀.₇Al₀.₃N₁.₂₃ on GaN", "family": "amorphous insulators on GaN and silicon carbide", "design": {"channel": "GaN", "host": "Si", "guest": "Al", "share": 0.3, "nitrogen": 1}, "what": "one periodic stack of amorphous Si₀.₇Al₀.₃N₁.₂₃ and GaN(0001), with two interfaces", "formula": "Al19Ga120H18N205Si45", "method": "Quenched from the melt with the learned potential PET-MAD, and partly relaxed in r²SCAN with the channel's inner planes held. The barriers use this stack's line-up, HSE06 edges for the channel, and dielectric-dependent PBE0 edges for the vibrating glass. The channel is two mirrored halves, whose backs are capped with hydrogen and face each other across a gap.", "check_against_measurements": {"summary": "Barriers for holes were compared with 18 photoemission values from three groups, mostly of simple oxides on GaN. A change of insulator within one group's values was 0.63 eV off, against 1.03 eV for predicting no change, but among the metal oxides alone it was hardly better than predicting no change. Barriers for electrons failed the same check (1.6 eV off, no better than no change), and oxynitrides, the interface's own dipole and the other properties are unchecked.", "properties": {"barrier for holes": {"bar": "missed, with an error in a change of 0.63 eV, where 0.5 was allowed and predicting no change gives 1.03", "least_change_taken_as_resolved": "0.65 eV"}}, "failed": {"barrier for electrons": "an error in a change of 1.63 eV, against a bar of 0.50 and 1.60 for predicting no change"}}, "known_limit": "Against 12 measured cases on GaN and SiC, ten of this method's conduction edges were within about 0.8 eV, as often high as low. MgO's was about 3 eV too low, and that of an oxide of Al and Ti 1.5 eV too high. So a change in the barrier for electrons between insulators was no better than predicting none.", "caveats": ["By our own rule, a cell is partly crystallised if its cations' strongest Bragg peak is over half a perfect crystal's. Glassy ones have 0.15 to 0.4 of it, and some lie between.", "The hybrid's gaps of these glasses can miss those of real films by about 2 eV either way. Silica's is 9.9 eV against a measured 8.9 (Afanas'ev and Stesmans, 2000), and MgO's barriers on GaN are 2.3 eV for holes and 0.1 for electrons, against a measured 1.2 and 2.8 (Supardan and colleagues, 2019)."], "against_photoemission": "This very pair wasn't compared. In the check's Si₃N₄ on GaN, the barrier for holes is 0.53 eV above one group's measured value. This design may miss by another amount.", "quench_ps": 13.8, "partly_crystallised": false, "strongest_bragg_peak_of_the_cations": 0.294, "barriers_ev": {"electrons": 1.026, "holes": 0.489}, "r2scan_gap_at_one_k_point_ev": 1.609, "largest_force_left_ev_angstrom": 0.086, "structure_from_learned_potential": {"lattice_angstrom": [[9.567, 5.524, 0.0], [-9.567, 5.524, 0.0], [0.0, 0.0, 46.034]], "sites_fractional": [["Ga", 0.9956, 0.5005, 0.608], ["Ga", 0.172, 0.8386, 0.6093], ["Ga", 0.9932, 0.9964, 0.6109], ["Ga", 0.1532, 0.3216, 0.6098], ["Ga", 0.3336, 0.6658, 0.6094], ["Ga", 0.3297, 0.1661, 0.6127], ["Ga", 0.4901, 0.4932, 0.6097], ["Ga", 0.6633, 0.8269, 0.6108], ["Ga", 0.4998, 0.9992, 0.6095], ["Ga", 0.655, 0.3264, 0.6089], ["Ga", 0.8343, 0.6655, 0.6081], ["Ga", 0.8208, 0.164, 0.6119], ["N", 0.1663, 0.6682, 0.5957], ["N", 0.3337, 0.0037, 0.5961], ["N", 0.16, 0.1602, 0.596], ["N", 0.3205, 0.4929, 0.5954], ["N", 0.5013, 0.833, 0.5949], ["N", 0.4907, 0.3293, 0.5953], ["N", 0.6633, 0.6592, 0.5953], ["N", 0.8276, 0.9988, 0.5969], ["N", 0.6603, 0.164, 0.5943], ["N", 0.8266, 0.4962, 0.5949], ["N", 0.0014, 0.8338, 0.5959], ["N", 0.9926, 0.3302, 0.5963], ["Ga", 0.1673, 0.6672, 0.5531], ["Ga", 0.334, 0.0014, 0.5535], ["Ga", 0.1663, 0.1657, 0.5537], ["Ga", 0.3314, 0.499, 0.5533], ["Ga", 0.5009, 0.8339, 0.5531], ["Ga", 0.4984, 0.3327, 0.5533], ["Ga", 0.6658, 0.6655, 0.5532], ["Ga", 0.8322, 0.0, 0.5541], ["Ga", 0.6663, 0.1662, 0.5528], ["Ga", 0.8319, 0.4992, 0.5528], ["Ga", 0.0006, 0.834, 0.5532], ["Ga", 0.999, 0.3323, 0.5535], ["N", 0.0, 0.5, 0.5392], ["N", 0.1667, 0.8333, 0.5392], ["N", 0.0, 0.0, 0.5392], ["N", 0.1667, 0.3333, 0.5392], ["N", 0.3333, 0.6667, 0.5392], ["N", 0.3333, 0.1667, 0.5392], ["N", 0.5, 0.5, 0.5392], ["N", 0.6667, 0.8333, 0.5392], ["N", 0.5, 0.0, 0.5392], ["N", 0.6667, 0.3333, 0.5392], ["N", 0.8333, 0.6667, 0.5392], ["N", 0.8333, 0.1667, 0.5392], ["Ga", 0.0, 0.5, 0.4967], ["Ga", 0.1667, 0.8333, 0.4967], ["Ga", 0.0, 0.0, 0.4967], ["Ga", 0.1667, 0.3333, 0.4967], ["Ga", 0.3333, 0.6667, 0.4967], ["Ga", 0.3333, 0.1667, 0.4967], ["Ga", 0.5, 0.5, 0.4967], ["Ga", 0.6667, 0.8333, 0.4967], ["Ga", 0.5, 0.0, 0.4967], ["Ga", 0.6667, 0.3333, 0.4967], ["Ga", 0.8333, 0.6667, 0.4967], ["Ga", 0.8333, 0.1667, 0.4967], ["N", 0.1667, 0.6667, 0.4828], ["N", 0.3333, 1.0, 0.4828], ["N", 0.1667, 0.1667, 0.4828], ["N", 0.3333, 0.5, 0.4828], ["N", 0.5, 0.8333, 0.4828], ["N", 0.5, 0.3333, 0.4828], ["N", 0.6667, 0.6667, 0.4828], ["N", 0.8333, 1.0, 0.4828], ["N", 0.6667, 0.1667, 0.4828], ["N", 0.8333, 0.5, 0.4828], ["N", 0.0, 0.8333, 0.4828], ["N", 1.0, 0.3333, 0.4828], ["Ga", 0.1667, 0.6667, 0.4402], ["Ga", 0.3333, 1.0, 0.4402], ["Ga", 0.1667, 0.1667, 0.4402], ["Ga", 0.3333, 0.5, 0.4402], ["Ga", 0.5, 0.8333, 0.4402], ["Ga", 0.5, 0.3333, 0.4402], ["Ga", 0.6667, 0.6667, 0.4402], ["Ga", 0.8333, 1.0, 0.4402], ["Ga", 0.6667, 0.1667, 0.4402], ["Ga", 0.8333, 0.5, 0.4402], ["Ga", 0.0, 0.8333, 0.4402], ["Ga", 1.0, 0.3333, 0.4402], ["N", 0.0, 0.5, 0.4263], ["N", 0.1667, 0.8333, 0.4263], ["N", 0.0, 0.0, 0.4263], ["N", 0.1667, 0.3333, 0.4263], ["N", 0.3333, 0.6667, 0.4263], ["N", 0.3333, 0.1667, 0.4263], ["N", 0.5, 0.5, 0.4263], ["N", 0.6667, 0.8333, 0.4263], ["N", 0.5, 0.0, 0.4263], ["N", 0.6667, 0.3333, 0.4263], ["N", 0.8333, 0.6667, 0.4263], ["N", 0.8333, 0.1667, 0.4263], ["Ga", 0.0, 0.5, 0.3838], ["Ga", 0.1667, 0.8333, 0.3838], ["Ga", 0.0, 0.0, 0.3838], ["Ga", 0.1667, 0.3333, 0.3838], ["Ga", 0.3333, 0.6667, 0.3838], ["Ga", 0.3333, 0.1667, 0.3838], ["Ga", 0.5, 0.5, 0.3838], ["Ga", 0.6667, 0.8333, 0.3838], ["Ga", 0.5, 0.0, 0.3838], ["Ga", 0.6667, 0.3333, 0.3838], ["Ga", 0.8333, 0.6667, 0.3838], ["Ga", 0.8333, 0.1667, 0.3838], ["N", 0.1667, 0.6667, 0.3699], ["N", 0.3333, 1.0, 0.3699], ["N", 0.1667, 0.1667, 0.3699], ["N", 0.3333, 0.5, 0.3699], ["N", 0.5, 0.8333, 0.3699], ["N", 0.5, 0.3333, 0.3699], ["N", 0.6667, 0.6667, 0.3699], ["N", 0.8333, 1.0, 0.3699], ["N", 0.6667, 0.1667, 0.3699], ["N", 0.8333, 0.5, 0.3699], ["N", 0.0, 0.8333, 0.3699], ["N", 1.0, 0.3333, 0.3699], ["H", 0.3333, 1.0, 0.3478], ["H", 0.1667, 0.1667, 0.3478], ["H", 0.3333, 0.5, 0.3478], ["H", 0.5, 0.8333, 0.3478], ["H", 0.6667, 0.6667, 0.3478], ["H", 0.6667, 0.1667, 0.3478], ["H", 0.8333, 0.5, 0.3478], ["H", 0.0, 0.8333, 0.3478], ["H", 1.0, 0.3333, 0.3478], ["Ga", 0.0109, 0.5129, 0.9973], ["Ga", 0.1805, 0.8427, 0.0003], ["Ga", 0.0015, 0.0024, 0.9993], ["Ga", 0.171, 0.334, 0.9981], ["Ga", 0.3436, 0.6737, 0.9999], ["Ga", 0.3381, 0.1705, 0.0011], ["Ga", 0.5021, 0.4973, 0.9984], ["Ga", 0.6671, 0.8313, 0.0023], ["Ga", 0.5089, 0.0069, 0.0032], ["Ga", 0.6779, 0.3391, 0.998], ["Ga", 0.8319, 0.6714, 0.0017], ["Ga", 0.8413, 0.172, 0.9999], ["N", 0.1774, 0.6746, 0.0137], ["N", 0.3401, 0.0059, 0.0153], ["N", 0.1685, 0.1673, 0.0145], ["N", 0.3366, 0.5026, 0.0128], ["N", 0.5046, 0.8367, 0.0156], ["N", 0.5096, 0.3365, 0.0136], ["N", 0.6631, 0.6633, 0.0153], ["N", 0.8338, 0.0017, 0.0147], ["N", 0.6768, 0.1747, 0.0143], ["N", 0.8423, 0.5078, 0.0134], ["N", 0.0084, 0.8378, 0.0132], ["N", 0.0089, 0.3439, 0.0128], ["Ga", 0.1678, 0.6672, 0.0561], ["Ga", 0.3335, 0.0007, 0.0572], ["Ga", 0.1664, 0.1666, 0.0563], ["Ga", 0.3335, 0.4999, 0.0557], ["Ga", 0.5002, 0.8332, 0.0573], ["Ga", 0.502, 0.3342, 0.0559], ["Ga", 0.6655, 0.6655, 0.0571], ["Ga", 0.8337, 0.0008, 0.0566], ["Ga", 0.6689, 0.1689, 0.0565], ["Ga", 0.8349, 0.5005, 0.0558], ["Ga", 0.0016, 0.8345, 0.0561], ["Ga", 0.002, 0.3356, 0.0555], ["N", 0.0, 0.5, 0.0703], ["N", 0.1667, 0.8333, 0.0703], ["N", 0.0, 0.0, 0.0703], ["N", 0.1667, 0.3333, 0.0703], ["N", 0.3333, 0.6667, 0.0703], ["N", 0.3333, 0.1667, 0.0703], ["N", 0.5, 0.5, 0.0703], ["N", 0.6667, 0.8333, 0.0703], ["N", 0.5, 0.0, 0.0703], ["N", 0.6667, 0.3333, 0.0703], ["N", 0.8333, 0.6667, 0.0703], ["N", 0.8333, 0.1667, 0.0703], ["Ga", 0.0, 0.5, 0.1128], ["Ga", 0.1667, 0.8333, 0.1128], ["Ga", 0.0, 0.0, 0.1128], ["Ga", 0.1667, 0.3333, 0.1128], ["Ga", 0.3333, 0.6667, 0.1128], ["Ga", 0.3333, 0.1667, 0.1128], ["Ga", 0.5, 0.5, 0.1128], ["Ga", 0.6667, 0.8333, 0.1128], ["Ga", 0.5, 0.0, 0.1128], ["Ga", 0.6667, 0.3333, 0.1128], ["Ga", 0.8333, 0.6667, 0.1128], ["Ga", 0.8333, 0.1667, 0.1128], ["N", 0.1667, 0.6667, 0.1267], ["N", 0.3333, 1.0, 0.1267], ["N", 0.1667, 0.1667, 0.1267], ["N", 0.3333, 0.5, 0.1267], ["N", 0.5, 0.8333, 0.1267], ["N", 0.5, 0.3333, 0.1267], ["N", 0.6667, 0.6667, 0.1267], ["N", 0.8333, 1.0, 0.1267], ["N", 0.6667, 0.1667, 0.1267], ["N", 0.8333, 0.5, 0.1267], ["N", 0.0, 0.8333, 0.1267], ["N", 1.0, 0.3333, 0.1267], ["Ga", 0.1667, 0.6667, 0.1693], ["Ga", 0.3333, 1.0, 0.1693], ["Ga", 0.1667, 0.1667, 0.1693], ["Ga", 0.3333, 0.5, 0.1693], ["Ga", 0.5, 0.8333, 0.1693], ["Ga", 0.5, 0.3333, 0.1693], ["Ga", 0.6667, 0.6667, 0.1693], ["Ga", 0.8333, 1.0, 0.1693], ["Ga", 0.6667, 0.1667, 0.1693], ["Ga", 0.8333, 0.5, 0.1693], ["Ga", 0.0, 0.8333, 0.1693], ["Ga", 1.0, 0.3333, 0.1693], ["N", 0.0, 0.5, 0.1832], ["N", 0.1667, 0.8333, 0.1832], ["N", 0.0, 0.0, 0.1832], ["N", 0.1667, 0.3333, 0.1832], ["N", 0.3333, 0.6667, 0.1832], ["N", 0.3333, 0.1667, 0.1832], ["N", 0.5, 0.5, 0.1832], ["N", 0.6667, 0.8333, 0.1832], ["N", 0.5, 0.0, 0.1832], ["N", 0.6667, 0.3333, 0.1832], ["N", 0.8333, 0.6667, 0.1832], ["N", 0.8333, 0.1667, 0.1832], ["Ga", 0.0, 0.5, 0.2257], ["Ga", 0.1667, 0.8333, 0.2257], ["Ga", 0.0, 0.0, 0.2257], ["Ga", 0.1667, 0.3333, 0.2257], ["Ga", 0.3333, 0.6667, 0.2257], ["Ga", 0.3333, 0.1667, 0.2257], ["Ga", 0.5, 0.5, 0.2257], ["Ga", 0.6667, 0.8333, 0.2257], ["Ga", 0.5, 0.0, 0.2257], ["Ga", 0.6667, 0.3333, 0.2257], ["Ga", 0.8333, 0.6667, 0.2257], ["Ga", 0.8333, 0.1667, 0.2257], ["N", 0.1667, 0.6667, 0.2396], ["N", 0.3333, 1.0, 0.2396], ["N", 0.1667, 0.1667, 0.2396], ["N", 0.3333, 0.5, 0.2396], ["N", 0.5, 0.8333, 0.2396], ["N", 0.5, 0.3333, 0.2396], ["N", 0.6667, 0.6667, 0.2396], ["N", 0.8333, 1.0, 0.2396], ["N", 0.6667, 0.1667, 0.2396], ["N", 0.8333, 0.5, 0.2396], ["N", 0.0, 0.8333, 0.2396], ["N", 1.0, 0.3333, 0.2396], ["H", 0.3333, 1.0, 0.2617], ["H", 0.1667, 0.1667, 0.2617], ["H", 0.3333, 0.5, 0.2617], ["H", 0.5, 0.8333, 0.2617], ["H", 0.6667, 0.6667, 0.2617], ["H", 0.6667, 0.1667, 0.2617], ["H", 0.8333, 0.5, 0.2617], ["H", 0.0, 0.8333, 0.2617], ["H", 1.0, 0.3333, 0.2617], ["N", 0.8051, 0.6453, 0.8613], ["N", 0.8205, 0.3165, 0.7982], ["Si", 0.507, 0.9959, 0.8942], ["N", 0.641, 0.8072, 0.9595], ["Si", 0.6642, 0.8217, 0.8173], ["N", 0.0307, 0.696, 0.8071], ["N", 0.8978, 0.0949, 0.7004], ["N", 0.5936, 0.4768, 0.7229], ["N", 0.1836, 0.7458, 0.7517], ["N", 0.8753, 0.6771, 0.653], ["N", 0.8248, 0.6992, 0.961], ["N", 0.0602, 0.6661, 0.6996], ["Al", 0.815, 0.0647, 0.7765], ["N", 0.3443, 0.8434, 0.8023], ["N", 0.1772, 0.8265, 0.8546], ["N", 0.6193, 0.396, 0.8996], ["N", 0.3892, 0.5487, 0.8105], ["N", 0.4373, 0.4839, 0.6498], ["Si", 0.448, 0.4963, 0.7178], ["N", 0.492, 0.4547, 0.8544], ["Si", 0.9387, 0.9906, 0.8927], ["Si", 0.506, 0.9959, 0.798], ["N", 0.5781, 0.4333, 0.7977], ["Si", 0.2112, 0.1066, 0.7984], ["N", 0.4365, 0.0834, 0.9135], ["N", 0.806, 0.1819, 0.7468], ["Al", 0.0074, 0.6583, 0.7689], ["Al", 0.7833, 0.3033, 0.8729], ["N", 0.6325, 0.9322, 0.7201], ["Si", 0.2387, 0.732, 0.8737], ["Si", 0.9498, 0.2991, 0.8148], ["Si", 0.8154, 0.336, 0.7624], ["N", 0.9493, 0.4891, 0.751], ["N", 0.209, 0.6274, 0.8435], ["Si", 0.8232, 0.8031, 0.664], ["N", 0.616, 0.1847, 0.7021], ["N", 0.2204, 0.3967, 0.8627], ["Al", 0.7161, 0.4952, 0.9337], ["N", 0.1772, 0.6577, 0.9067], ["Al", 0.9996, 0.7283, 0.9482], ["Si", 0.371, 0.0314, 0.948], ["Si", 0.2273, 0.2286, 0.7233], ["Si", 0.4922, 0.6519, 0.6624], ["Al", 0.9951, 0.5328, 0.9153], ["Si", 0.2328, 0.4976, 0.8313], ["N", 0.953, 0.9944, 0.9589], ["N", 0.645, 0.3187, 0.6499], ["Al", 0.4747, 0.6201, 0.9397], ["N", 0.8099, 0.8338, 0.9095], ["N", 0.8025, 0.482, 0.7022], ["N", 0.5018, 0.0087, 0.652], ["Si", 0.1884, 0.7487, 0.8232], ["Al", 0.7805, 0.6341, 0.7199], ["N", 0.8767, 0.3491, 0.9079], ["Si", 0.3734, 0.8471, 0.6637], ["Si", 0.9647, 0.2352, 0.7242], ["N", 0.9075, 0.0435, 0.8593], ["Si", 0.6262, 0.0827, 0.7299], ["Al", 0.5076, 0.3732, 0.7608], ["Si", 0.0066, 0.1627, 0.9452], ["N", 0.0507, 0.5821, 0.9567], ["N", 0.1154, 0.2763, 0.6555], ["N", 0.1776, 0.0054, 0.7688], ["Si", 0.5327, 0.1756, 0.8478], ["Si", 0.339, 0.8104, 0.7663], ["N", 0.9849, 0.5126, 0.65], ["N", 0.3617, 0.8129, 0.7013], ["N", 0.3436, 0.3082, 0.9076], ["N", 0.8576, 0.9466, 0.7529], ["N", 0.892, 0.7301, 0.754], ["Al", 0.7945, 0.4781, 0.6611], ["N", 0.3456, 0.1646, 0.9597], ["Si", 0.3044, 0.3289, 0.6636], ["Si", 0.6468, 0.3472, 0.7174], ["N", 0.5884, 0.9171, 0.9125], ["Si", 0.655, 0.4786, 0.8652], ["Si", 0.2188, 0.7016, 0.9429], ["Al", 0.9805, 0.342, 0.6639], ["Al", 0.9365, 0.7475, 0.8322], ["Al", 0.2082, 0.3581, 0.7772], ["N", 0.6631, 0.7689, 0.6508], ["N", 0.9466, 0.1416, 0.8045], ["N", 0.3873, 0.1535, 0.8643], ["Al", 0.1983, 0.9965, 0.8619], ["N", 0.6536, 0.3112, 0.7538], ["N", 0.6264, 0.1118, 0.8688], ["N", 0.3717, 0.7077, 0.955], ["N", 0.6308, 0.835, 0.8525], ["N", 0.3034, 0.1766, 0.6536], ["N", 0.4738, 0.4694, 0.9568], ["N", 0.9001, 0.6308, 0.9147], ["Al", 0.7409, 0.048, 0.8499], ["N", 0.1993, 0.8394, 0.6541], ["N", 0.3997, 0.4774, 0.7547], ["N", 0.2984, 0.2786, 0.8003], ["N", 0.1164, 0.4141, 0.8039], ["N", 0.3148, 0.3636, 0.6999], ["N", 0.9625, 0.964, 0.6525], ["N", 0.4917, 0.6505, 0.701], ["Al", 0.2233, 0.0224, 0.6774], ["Si", 0.0435, 0.6823, 0.6629], ["N", 0.4615, 0.6145, 0.8989], ["Si", 0.6437, 0.171, 0.6634], ["N", 0.726, 0.3611, 0.9572], ["N", 0.004, 0.151, 0.9083], ["N", 0.6768, 0.3519, 0.8472], ["Si", 0.809, 0.8401, 0.947], ["Si", 0.4602, 0.6212, 0.7765], ["N", 0.9944, 0.374, 0.7033], ["Si", 0.5275, 0.7812, 0.8835], ["Si", 0.5373, 0.8788, 0.9478], ["Si", 0.7924, 0.9365, 0.717], ["N", 0.85, 0.8556, 0.8122], ["N", 0.1086, 0.254, 0.7444], ["N", 0.3774, 0.7054, 0.6497], ["Si", 0.4486, 0.2388, 0.8977], ["N", 0.6563, 0.9765, 0.8036], ["Si", 0.3212, 0.0504, 0.7455], ["N", 0.1214, 0.0836, 0.7018], ["Si", 0.3293, 0.3057, 0.9455], ["N", 0.2284, 0.9484, 0.7156], ["N", 0.9065, 0.2761, 0.851], ["N", 0.8756, 0.1996, 0.9585], ["Si", 0.9649, 0.0267, 0.826], ["N", 0.1195, 0.0264, 0.8283], ["N", 0.3699, 0.2187, 0.739], ["N", 0.0374, 0.9129, 0.8853], ["N", 0.6337, 0.7197, 0.7858], ["Si", 0.0195, 0.1062, 0.6748], ["Si", 0.476, 0.7758, 0.719], ["N", 0.1714, 0.2904, 0.9575], ["N", 0.8149, 0.8035, 0.7018], ["N", 0.4107, 0.8423, 0.8759], ["Al", 0.6627, 0.3311, 0.8059], ["Al", 0.0368, 0.9345, 0.7378], ["Si", 0.8894, 0.7467, 0.8918], ["Si", 0.3752, 0.4455, 0.8817], ["Si", 0.2085, 0.786, 0.7162], ["Al", 0.0367, 0.2576, 0.8745], ["N", 0.4238, 0.7284, 0.7551], ["N", 0.5166, 0.139, 0.8121], ["N", 0.4992, 0.9979, 0.9624], ["N", 0.2091, 0.8562, 0.9541], ["Si", 0.8147, 0.2917, 0.9416], ["N", 0.8069, 0.1964, 0.6521], ["Si", 0.8074, 0.7986, 0.7746], ["Si", 0.9621, 0.4998, 0.7144], ["Si", 0.4452, 0.4242, 0.8177], ["N", 0.4642, 0.0038, 0.7567]]}, "structure_after_r2scan": {"lattice_angstrom": [[9.567, 5.524, 0.0], [-9.567, 5.524, 0.0], [0.0, 0.0, 46.034]], "sites_fractional": [["Ga", 0.9969, 0.4996, 0.6079], ["Ga", 0.1733, 0.8381, 0.6093], ["Ga", 0.9939, 0.9953, 0.6106], ["Ga", 0.1545, 0.3204, 0.6097], ["Ga", 0.3348, 0.665, 0.6092], ["Ga", 0.3304, 0.1653, 0.6123], ["Ga", 0.4914, 0.4928, 0.6094], ["Ga", 0.6644, 0.8259, 0.6105], ["Ga", 0.5012, 0.9986, 0.6094], ["Ga", 0.656, 0.3254, 0.6089], ["Ga", 0.8355, 0.6646, 0.6081], ["Ga", 0.8219, 0.163, 0.6116], ["N", 0.1674, 0.6678, 0.5958], ["N", 0.3349, 0.0028, 0.596], ["N", 0.1608, 0.1594, 0.5959], ["N", 0.3218, 0.4924, 0.5954], ["N", 0.5023, 0.8323, 0.5949], ["N", 0.492, 0.3289, 0.5953], ["N", 0.6644, 0.6585, 0.5953], ["N", 0.8283, 0.9976, 0.5967], ["N", 0.6615, 0.1635, 0.5942], ["N", 0.8279, 0.4956, 0.595], ["N", 0.0025, 0.8329, 0.5959], ["N", 0.994, 0.3295, 0.5963], ["Ga", 0.1675, 0.6673, 0.5531], ["Ga", 0.3342, 0.0015, 0.5534], ["Ga", 0.1663, 0.1657, 0.5535], ["Ga", 0.3314, 0.4989, 0.5532], ["Ga", 0.5012, 0.8339, 0.5531], ["Ga", 0.4986, 0.3326, 0.5533], ["Ga", 0.666, 0.6655, 0.5531], ["Ga", 0.8323, 0.9999, 0.554], ["Ga", 0.6663, 0.1661, 0.5528], ["Ga", 0.8319, 0.4992, 0.5527], ["Ga", 0.0008, 0.834, 0.5531], ["Ga", 0.9993, 0.3322, 0.5534], ["N", 0.0, 0.5, 0.5392], ["N", 0.1667, 0.8333, 0.5392], ["N", 0.0, 0.0, 0.5392], ["N", 0.1667, 0.3333, 0.5392], ["N", 0.3333, 0.6667, 0.5392], ["N", 0.3333, 0.1667, 0.5392], ["N", 0.5, 0.5, 0.5392], ["N", 0.6667, 0.8333, 0.5392], ["N", 0.5, 0.0, 0.5392], ["N", 0.6667, 0.3333, 0.5392], ["N", 0.8333, 0.6667, 0.5392], ["N", 0.8333, 0.1667, 0.5392], ["Ga", 0.0, 0.5, 0.4967], ["Ga", 0.1667, 0.8333, 0.4967], ["Ga", 0.0, 0.0, 0.4967], ["Ga", 0.1667, 0.3333, 0.4967], ["Ga", 0.3333, 0.6667, 0.4967], ["Ga", 0.3333, 0.1667, 0.4967], ["Ga", 0.5, 0.5, 0.4967], ["Ga", 0.6667, 0.8333, 0.4967], ["Ga", 0.5, 0.0, 0.4967], ["Ga", 0.6667, 0.3333, 0.4967], ["Ga", 0.8333, 0.6667, 0.4967], ["Ga", 0.8333, 0.1667, 0.4967], ["N", 0.1667, 0.6667, 0.4828], ["N", 0.3333, 1.0, 0.4828], ["N", 0.1667, 0.1667, 0.4828], ["N", 0.3333, 0.5, 0.4828], ["N", 0.5, 0.8333, 0.4828], ["N", 0.5, 0.3333, 0.4828], ["N", 0.6667, 0.6667, 0.4828], ["N", 0.8333, 1.0, 0.4828], ["N", 0.6667, 0.1667, 0.4828], ["N", 0.8333, 0.5, 0.4828], ["N", 0.0, 0.8333, 0.4828], ["N", 1.0, 0.3333, 0.4828], ["Ga", 0.1667, 0.6667, 0.4402], ["Ga", 0.3333, 1.0, 0.4402], ["Ga", 0.1667, 0.1667, 0.4402], ["Ga", 0.3333, 0.5, 0.4402], ["Ga", 0.5, 0.8333, 0.4402], ["Ga", 0.5, 0.3333, 0.4402], ["Ga", 0.6667, 0.6667, 0.4402], ["Ga", 0.8333, 1.0, 0.4402], ["Ga", 0.6667, 0.1667, 0.4402], ["Ga", 0.8333, 0.5, 0.4402], ["Ga", 0.0, 0.8333, 0.4402], ["Ga", 1.0, 0.3333, 0.4402], ["N", 0.0, 0.5, 0.4263], ["N", 0.1667, 0.8333, 0.4263], ["N", 0.0, 0.0, 0.4263], ["N", 0.1667, 0.3333, 0.4263], ["N", 0.3333, 0.6667, 0.4263], ["N", 0.3333, 0.1667, 0.4263], ["N", 0.5, 0.5, 0.4263], ["N", 0.6667, 0.8333, 0.4263], ["N", 0.5, 0.0, 0.4263], ["N", 0.6667, 0.3333, 0.4263], ["N", 0.8333, 0.6667, 0.4263], ["N", 0.8333, 0.1667, 0.4263], ["Ga", 0.0, 0.5, 0.3838], ["Ga", 0.1667, 0.8333, 0.3838], ["Ga", 0.0, 0.0, 0.3838], ["Ga", 0.1667, 0.3333, 0.3838], ["Ga", 0.3333, 0.6667, 0.3838], ["Ga", 0.3333, 0.1667, 0.3838], ["Ga", 0.5, 0.5, 0.3838], ["Ga", 0.6667, 0.8333, 0.3838], ["Ga", 0.5, 0.0, 0.3838], ["Ga", 0.6667, 0.3333, 0.3838], ["Ga", 0.8333, 0.6667, 0.3838], ["Ga", 0.8333, 0.1667, 0.3838], ["N", 0.1667, 0.6667, 0.3699], ["N", 0.3333, 1.0, 0.3699], ["N", 0.1667, 0.1667, 0.3699], ["N", 0.3333, 0.5, 0.3699], ["N", 0.5, 0.8333, 0.3699], ["N", 0.5, 0.3333, 0.3699], ["N", 0.6667, 0.6667, 0.3699], ["N", 0.8333, 1.0, 0.3699], ["N", 0.6667, 0.1667, 0.3699], ["N", 0.8333, 0.5, 0.3699], ["N", 0.0, 0.8333, 0.3699], ["N", 1.0, 0.3333, 0.3699], ["H", 0.3333, 1.0, 0.3478], ["H", 0.1667, 0.1667, 0.3478], ["H", 0.3333, 0.5, 0.3478], ["H", 0.5, 0.8333, 0.3478], ["H", 0.6667, 0.6667, 0.3478], ["H", 0.6667, 0.1667, 0.3478], ["H", 0.8333, 0.5, 0.3478], ["H", 0.0, 0.8333, 0.3478], ["H", 1.0, 0.3333, 0.3478], ["Ga", 0.0088, 0.5118, 0.9973], ["Ga", 0.1787, 0.8414, 0.0001], ["Ga", 0.9993, 0.0015, 0.9991], ["Ga", 0.1685, 0.3322, 0.9979], ["Ga", 0.3415, 0.6721, 0.9999], ["Ga", 0.3359, 0.1691, 0.0009], ["Ga", 0.4991, 0.4955, 0.9983], ["Ga", 0.665, 0.83, 0.0021], ["Ga", 0.5068, 0.0054, 0.003], ["Ga", 0.6759, 0.3381, 0.998], ["Ga", 0.8295, 0.6699, 0.0015], ["Ga", 0.8392, 0.1708, 0.9997], ["N", 0.1758, 0.6737, 0.0135], ["N", 0.3383, 0.0046, 0.0151], ["N", 0.1666, 0.166, 0.0143], ["N", 0.3339, 0.5011, 0.0127], ["N", 0.5027, 0.8352, 0.0154], ["N", 0.5073, 0.3352, 0.0136], ["N", 0.6612, 0.6625, 0.0151], ["N", 0.832, 0.0006, 0.0145], ["N", 0.6748, 0.1733, 0.0141], ["N", 0.8408, 0.5071, 0.0134], ["N", 0.0066, 0.8369, 0.0129], ["N", 0.0068, 0.3425, 0.0126], ["Ga", 0.1676, 0.6671, 0.0561], ["Ga", 0.3333, 0.0006, 0.0571], ["Ga", 0.1663, 0.1665, 0.0563], ["Ga", 0.3331, 0.4996, 0.0556], ["Ga", 0.5, 0.833, 0.0573], ["Ga", 0.5018, 0.3341, 0.0559], ["Ga", 0.6652, 0.6653, 0.057], ["Ga", 0.8333, 0.0006, 0.0565], ["Ga", 0.6687, 0.1687, 0.0564], ["Ga", 0.8346, 0.5005, 0.0558], ["Ga", 0.0014, 0.8344, 0.056], ["Ga", 0.0018, 0.3354, 0.0554], ["N", 0.0, 0.5, 0.0703], ["N", 0.1667, 0.8333, 0.0703], ["N", 0.0, 0.0, 0.0703], ["N", 0.1667, 0.3333, 0.0703], ["N", 0.3333, 0.6667, 0.0703], ["N", 0.3333, 0.1667, 0.0703], ["N", 0.5, 0.5, 0.0703], ["N", 0.6667, 0.8333, 0.0703], ["N", 0.5, 0.0, 0.0703], ["N", 0.6667, 0.3333, 0.0703], ["N", 0.8333, 0.6667, 0.0703], ["N", 0.8333, 0.1667, 0.0703], ["Ga", 0.0, 0.5, 0.1128], ["Ga", 0.1667, 0.8333, 0.1128], ["Ga", 0.0, 0.0, 0.1128], ["Ga", 0.1667, 0.3333, 0.1128], ["Ga", 0.3333, 0.6667, 0.1128], ["Ga", 0.3333, 0.1667, 0.1128], ["Ga", 0.5, 0.5, 0.1128], ["Ga", 0.6667, 0.8333, 0.1128], ["Ga", 0.5, 0.0, 0.1128], ["Ga", 0.6667, 0.3333, 0.1128], ["Ga", 0.8333, 0.6667, 0.1128], ["Ga", 0.8333, 0.1667, 0.1128], ["N", 0.1667, 0.6667, 0.1267], ["N", 0.3333, 1.0, 0.1267], ["N", 0.1667, 0.1667, 0.1267], ["N", 0.3333, 0.5, 0.1267], ["N", 0.5, 0.8333, 0.1267], ["N", 0.5, 0.3333, 0.1267], ["N", 0.6667, 0.6667, 0.1267], ["N", 0.8333, 1.0, 0.1267], ["N", 0.6667, 0.1667, 0.1267], ["N", 0.8333, 0.5, 0.1267], ["N", 0.0, 0.8333, 0.1267], ["N", 1.0, 0.3333, 0.1267], ["Ga", 0.1667, 0.6667, 0.1693], ["Ga", 0.3333, 1.0, 0.1693], ["Ga", 0.1667, 0.1667, 0.1693], ["Ga", 0.3333, 0.5, 0.1693], ["Ga", 0.5, 0.8333, 0.1693], ["Ga", 0.5, 0.3333, 0.1693], ["Ga", 0.6667, 0.6667, 0.1693], ["Ga", 0.8333, 1.0, 0.1693], ["Ga", 0.6667, 0.1667, 0.1693], ["Ga", 0.8333, 0.5, 0.1693], ["Ga", 0.0, 0.8333, 0.1693], ["Ga", 1.0, 0.3333, 0.1693], ["N", 0.0, 0.5, 0.1832], ["N", 0.1667, 0.8333, 0.1832], ["N", 0.0, 0.0, 0.1832], ["N", 0.1667, 0.3333, 0.1832], ["N", 0.3333, 0.6667, 0.1832], ["N", 0.3333, 0.1667, 0.1832], ["N", 0.5, 0.5, 0.1832], ["N", 0.6667, 0.8333, 0.1832], ["N", 0.5, 0.0, 0.1832], ["N", 0.6667, 0.3333, 0.1832], ["N", 0.8333, 0.6667, 0.1832], ["N", 0.8333, 0.1667, 0.1832], ["Ga", 0.0, 0.5, 0.2257], ["Ga", 0.1667, 0.8333, 0.2257], ["Ga", 0.0, 0.0, 0.2257], ["Ga", 0.1667, 0.3333, 0.2257], ["Ga", 0.3333, 0.6667, 0.2257], ["Ga", 0.3333, 0.1667, 0.2257], ["Ga", 0.5, 0.5, 0.2257], ["Ga", 0.6667, 0.8333, 0.2257], ["Ga", 0.5, 0.0, 0.2257], ["Ga", 0.6667, 0.3333, 0.2257], ["Ga", 0.8333, 0.6667, 0.2257], ["Ga", 0.8333, 0.1667, 0.2257], ["N", 0.1667, 0.6667, 0.2396], ["N", 0.3333, 1.0, 0.2396], ["N", 0.1667, 0.1667, 0.2396], ["N", 0.3333, 0.5, 0.2396], ["N", 0.5, 0.8333, 0.2396], ["N", 0.5, 0.3333, 0.2396], ["N", 0.6667, 0.6667, 0.2396], ["N", 0.8333, 1.0, 0.2396], ["N", 0.6667, 0.1667, 0.2396], ["N", 0.8333, 0.5, 0.2396], ["N", 0.0, 0.8333, 0.2396], ["N", 1.0, 0.3333, 0.2396], ["H", 0.3333, 1.0, 0.2617], ["H", 0.1667, 0.1667, 0.2617], ["H", 0.3333, 0.5, 0.2617], ["H", 0.5, 0.8333, 0.2617], ["H", 0.6667, 0.6667, 0.2617], ["H", 0.6667, 0.1667, 0.2617], ["H", 0.8333, 0.5, 0.2617], ["H", 0.0, 0.8333, 0.2617], ["H", 1.0, 0.3333, 0.2617], ["N", 0.8091, 0.6436, 0.861], ["N", 0.823, 0.3154, 0.798], ["Si", 0.5057, 0.9947, 0.8938], ["N", 0.639, 0.8056, 0.9592], ["Si", 0.6663, 0.8162, 0.817], ["N", 0.0338, 0.6937, 0.8065], ["N", 0.9017, 0.0934, 0.7004], ["N", 0.5966, 0.4744, 0.7226], ["N", 0.1877, 0.7434, 0.7515], ["N", 0.8781, 0.6762, 0.6528], ["N", 0.8219, 0.6964, 0.9606], ["N", 0.064, 0.6653, 0.6994], ["Al", 0.8185, 0.0631, 0.7766], ["N", 0.3478, 0.8419, 0.8022], ["N", 0.1692, 0.8196, 0.8538], ["N", 0.6176, 0.3972, 0.8997], ["N", 0.3929, 0.548, 0.8103], ["N", 0.4391, 0.4829, 0.6496], ["Si", 0.4511, 0.4947, 0.7176], ["N", 0.4934, 0.4521, 0.8541], ["Si", 0.9358, 0.9882, 0.892], ["Si", 0.5092, 0.9945, 0.798], ["N", 0.5789, 0.4287, 0.7972], ["Si", 0.2121, 0.1055, 0.7981], ["N", 0.4366, 0.0827, 0.9133], ["N", 0.8104, 0.1806, 0.7468], ["Al", 0.0107, 0.6573, 0.7684], ["Al", 0.7868, 0.3004, 0.872], ["N", 0.6361, 0.9321, 0.7201], ["Si", 0.2361, 0.7289, 0.8733], ["Si", 0.9545, 0.2999, 0.8144], ["Si", 0.8184, 0.3346, 0.7623], ["N", 0.9511, 0.4877, 0.7506], ["N", 0.2108, 0.6248, 0.8434], ["Si", 0.825, 0.8022, 0.6638], ["N", 0.6216, 0.184, 0.7018], ["N", 0.2212, 0.3925, 0.8619], ["Al", 0.7164, 0.4949, 0.9333], ["N", 0.1755, 0.6559, 0.9065], ["Al", 0.9977, 0.7261, 0.9481], ["Si", 0.3693, 0.0299, 0.9476], ["Si", 0.2303, 0.2268, 0.723], ["Si", 0.4944, 0.6507, 0.6623], ["Al", 0.9936, 0.5305, 0.915], ["Si", 0.2352, 0.4954, 0.8308], ["N", 0.9512, 0.9926, 0.9586], ["N", 0.6488, 0.3181, 0.6499], ["Al", 0.4709, 0.6167, 0.9394], ["N", 0.809, 0.8318, 0.9092], ["N", 0.806, 0.4814, 0.7019], ["N", 0.5046, 0.0079, 0.6518], ["Si", 0.1904, 0.7444, 0.8224], ["Al", 0.7832, 0.6324, 0.7198], ["N", 0.8721, 0.3476, 0.9079], ["Si", 0.3763, 0.8463, 0.6637], ["Si", 0.968, 0.2338, 0.724], ["N", 0.9049, 0.042, 0.8586], ["Si", 0.6304, 0.0833, 0.7301], ["Al", 0.5115, 0.3708, 0.7602], ["Si", 0.0029, 0.1603, 0.9446], ["N", 0.0486, 0.5795, 0.9564], ["N", 0.1168, 0.2738, 0.6553], ["N", 0.1796, 0.0039, 0.7685], ["Si", 0.5335, 0.1738, 0.8477], ["Si", 0.3429, 0.8089, 0.7663], ["N", 0.9879, 0.5116, 0.65], ["N", 0.3653, 0.8114, 0.701], ["N", 0.342, 0.3064, 0.9073], ["N", 0.8599, 0.9446, 0.7529], ["N", 0.8958, 0.7291, 0.7535], ["Al", 0.7989, 0.4769, 0.661], ["N", 0.3436, 0.1629, 0.9595], ["Si", 0.3058, 0.3274, 0.6634], ["Si", 0.6505, 0.3451, 0.7169], ["N", 0.5833, 0.9125, 0.9121], ["Si", 0.657, 0.4775, 0.8651], ["Si", 0.2165, 0.6994, 0.9426], ["Al", 0.9818, 0.3391, 0.6638], ["Al", 0.9529, 0.75, 0.8338], ["Al", 0.2121, 0.3575, 0.7765], ["N", 0.6647, 0.7679, 0.6505], ["N", 0.9525, 0.1427, 0.8039], ["N", 0.3872, 0.1505, 0.8641], ["Al", 0.1982, 0.9948, 0.8615], ["N", 0.6561, 0.306, 0.753], ["N", 0.6279, 0.1091, 0.8685], ["N", 0.3694, 0.7055, 0.955], ["N", 0.6273, 0.8291, 0.8521], ["N", 0.3068, 0.1762, 0.6532], ["N", 0.4691, 0.4668, 0.9568], ["N", 0.9008, 0.63, 0.9145], ["Al", 0.734, 0.0389, 0.8485], ["N", 0.2026, 0.8387, 0.654], ["N", 0.4014, 0.4752, 0.7543], ["N", 0.2993, 0.2772, 0.8], ["N", 0.1209, 0.4151, 0.8029], ["N", 0.3182, 0.3619, 0.6996], ["N", 0.962, 0.9625, 0.6521], ["N", 0.4947, 0.6491, 0.7008], ["Al", 0.2302, 0.0231, 0.6775], ["Si", 0.0467, 0.6819, 0.6628], ["N", 0.4568, 0.6115, 0.8985], ["Si", 0.6476, 0.1696, 0.6632], ["N", 0.7241, 0.36, 0.9573], ["N", 0.0003, 0.1484, 0.9078], ["N", 0.6775, 0.3492, 0.8474], ["Si", 0.8069, 0.8381, 0.9467], ["Si", 0.4627, 0.619, 0.7762], ["N", 0.9963, 0.3721, 0.703], ["Si", 0.5233, 0.7776, 0.8829], ["Si", 0.5344, 0.876, 0.9475], ["Si", 0.7954, 0.9352, 0.7171], ["N", 0.8515, 0.8546, 0.812], ["N", 0.1119, 0.2528, 0.7439], ["N", 0.3796, 0.7043, 0.6496], ["Si", 0.4485, 0.2388, 0.8975], ["N", 0.6603, 0.9751, 0.804], ["Si", 0.3235, 0.0483, 0.7455], ["N", 0.1252, 0.082, 0.7013], ["Si", 0.3263, 0.3034, 0.9452], ["N", 0.2337, 0.9477, 0.7153], ["N", 0.9143, 0.2822, 0.8505], ["N", 0.8719, 0.1969, 0.9582], ["Si", 0.9657, 0.0254, 0.8256], ["N", 0.1199, 0.0243, 0.8278], ["N", 0.3728, 0.2164, 0.7386], ["N", 0.035, 0.9112, 0.8842], ["N", 0.6366, 0.7157, 0.7854], ["Si", 0.0217, 0.1039, 0.6746], ["Si", 0.4799, 0.7754, 0.7188], ["N", 0.1679, 0.2878, 0.9571], ["N", 0.8173, 0.802, 0.7017], ["N", 0.4077, 0.8423, 0.8752], ["Al", 0.6656, 0.3298, 0.806], ["Al", 0.0396, 0.9332, 0.7373], ["Si", 0.8887, 0.7447, 0.8916], ["Si", 0.3752, 0.4435, 0.8811], ["Si", 0.2125, 0.785, 0.7161], ["Al", 0.0371, 0.2545, 0.8736], ["N", 0.4281, 0.7277, 0.7549], ["N", 0.5196, 0.137, 0.8121], ["N", 0.497, 0.9955, 0.9622], ["N", 0.2071, 0.854, 0.9539], ["Si", 0.8114, 0.29, 0.9415], ["N", 0.8095, 0.1931, 0.6519], ["Si", 0.8112, 0.7966, 0.7747], ["Si", 0.9652, 0.4988, 0.7141], ["Si", 0.4468, 0.4212, 0.8173], ["N", 0.4671, 0.0022, 0.7567]]}, "definitions": "The barrier for holes is the channel's valence edge less the insulator's, and that for electrons is the insulator's conduction edge less the channel's. By our own rule, the glass's valence edge passes over one filled level for every 20 anions, which in oxides usually puts it 0.2 to 0.7 eV under the highest, and with nitrogen can put it further. Its conduction edge passes over up to as many empty levels that are spread over fewer than ten atoms.", "run_times": ["r²SCAN and HSE06 on the channel's crystal (4 atoms): 11 s on 16 vCPUs (Intel Xeon).", "melt, quench and vibrations of the glass with PET-MAD, 6 runs (134 atoms): 1,958 to 2,978 s each on 4 vCPUs (AMD EPYC, Intel Xeon).", "r²SCAN relaxation of the glass in the DFT code, 6 runs (134 atoms): 81 to 222 s each on 16 vCPUs (AMD EPYC, Intel Xeon).", "levels of the glass in the DFT code, once with HSE06 and twice with dielectric-dependent PBE0, 6 runs (134 atoms): 205 to 304 s each on 16 vCPUs (AMD EPYC).", "melt and quench of the insulator on the channel with PET-MAD, 10 runs (317 atoms): 1,089 to 10,343 s each on 16 vCPUs (AMD EPYC, Intel Xeon).", "r²SCAN relaxation of the stack in the DFT code, 10 runs (407 atoms): 292 to 1,102 s each on 16 vCPUs (AMD EPYC, Intel Xeon)."]}